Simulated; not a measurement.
{"formula": "Ba2HOI", "space_group": "C2/m", "property": "refractive index and optical absorption", "method": {"name": "r²SCAN+rVV10 by independent particles, moved to HSE06's gap, without excitons, local fields, phonons or spin–orbit coupling", "program": "dft", "known_error": "In our tests on 54 crystals with direct gaps over 1.2 eV, it missed the refractive index measured below the gap by 3% on average, while Abbe numbers were about a quarter too high, and absorption near the edge was often only half the measured."}, "notes": ["If p, d or f levels of I form a band edge, spin–orbit coupling mixes them, which can brighten a weak or forbidden transition, though not one that parity forbids.", "Coordinates of k are in the reciprocal axes of the conventional cell.", "The remaining notes are on the crystal's structure and ground state.", "The gap in r²SCAN+rVV10 is typically 20 to 30% too narrow, by our tests."], "values": {"refractive_index_at_long_wavelengths": 1.91, "electronic_permittivity": 3.66, "refractive_index_at_589_nm": 1.96, "refractive_index_at_589_nm_by_polarisation": {"at 5° from a": 1.94, "nearly perpendicular to the ab plane": 1.97, "along b": 1.98}, "birefringence_at_long_wavelengths": 0.034, "birefringence_at_589_nm": 0.038, "abbe_number": 26, "onset_of_direct_absorption_at_1_per_μm_eV": 4.58, "onset_above_band_gap_eV": 0.46, "onset_of_direct_absorption_at_10_per_μm_eV": 5.02, "direct_absorption_at_589_nm_per_μm": 0, "efficiency_of_an_ideal_solar_cell_0.5_μm_thick_by_direct_absorption_percent": 0.0}, "structure": {"cell": {"a": 14.122, "b": 4.338, "c": 10.561, "beta": 119.75}, "sites": [["Ba", "4i", 0.0406, 0, 0.3077], ["Ba", "4i", 0.3498, 0, 0.942], ["O", "4i", 0.4654, 0, 0.8213], ["H", "4i", 0.1505, 0, 0.9279], ["I", "4i", 0.33, 0, 0.3613]], "relaxed_in": "r²SCAN+rVV10", "starting_structure": "a calculated one from the Alexandria database"}, "ground_state": {"method": "r²SCAN+rVV10", "program": "dft", "energy_above_hull_meV_per_atom": 4, "magnetic_order": "none"}, "notes_on_the_results": {"notes": ["Every transition is moved up by 0.90 eV, which makes the least direct gap 4.55 eV, as in HSE06. The band gap in HSE06 is 4.13 eV, and without phonons nothing is absorbed between the two.", "The transition across r²SCAN+rVV10's least direct gap, at a point near k = (0.39, 0, −0.05), is forbidden or nearly so: its Kane energy 2|p|²/m is under 0.01 eV. The first transition at that point whose mean Kane energy is 1 eV or more lies 1.33 eV higher.", "The polarisations' onsets lie close together: their spread, from where one reaches 1 per μm to where all do, is 0.07 eV.", "Up to 12 eV, the mean ε₂, smoothed by 0.1 eV, has a peak of 6.4 at 7.7 eV.", "The onsets share the error of HSE06's gap. In our tests on crystals other than halides to which it gave 4 to 6 eV, HSE06 missed 14 measured band gaps by 0.4 eV on average, nearly always too narrow, and 28 edges of absorption by as much, either way."]}, "run_times": {"this_property": ["HSE06 single point with band energies (10 atoms, 24 k-points, bands at 5 k-points): 37 s on 16 vCPUs (Intel Xeon).", "r²SCAN+rVV10 single point with independent-particle optics (10 atoms, 81 k-points, 115 bands, k·p interpolation between the k-points): 30 s on 4 vCPUs (AMD EPYC).", "r²SCAN+rVV10 single point with independent-particle optics (10 atoms, 81 k-points, 1 k-point for the optics, 45 empty bands): 20 s on 4 vCPUs (AMD EPYC).", "Together these used 13 vCPU-minutes."]}}